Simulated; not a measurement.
{"formula": "CrSb(PO4)2", "space_group": "P2_1/m", "property": "effective masses", "method": {"name": "r²SCAN+U without spin–orbit coupling or phonons, as the bare bands' conductivity masses, averaged over each edge's carriers at 300 K", "program": "The DFT code and BoltzTraP2 26.3.1"}, "notes": ["A carrier's mass is the harmonic mean over directions.", "The distance to the next band is the least at one k-point, among the states within 0.1 eV of the edge.", "The moments are held in their order, which a real crystal may have lost at 300 K. Another order, even of nearly the same energy, can halve or double a heavy mass.", "Values are capped at 50 mₑ. A heavier mass is only rough, and the interpolation's noise can make it far too light.", "These masses can depend strongly on the U, and with the same U two codes differed by a quarter in one of our tests. Real carriers in such a crystal may hop as small polarons, which are left out.", "The remaining notes are on the crystal's structure and ground state.", "In our tests on oxides, the gap in r²SCAN with a U missed measured ones by 0.5 eV on average, and was about as often too wide as too narrow.", "r²SCAN+U can choose the wrong magnetic order, or give one to a crystal that really has none."], "caution": "Some of these results are doubtful; see the notes after them.", "structure": {"cell": {"a": 4.828, "b": 5.802, "c": 10.993, "beta": 100.65}, "sites": [["Cr", "2e", 0.0476, 0.25, 0.3037], ["Sb", "2e", 0.4941, 0.25, 0.7704], ["P", "2e", 0.5609, 0.25, 0.126], ["P", "2e", 0.8854, 0.25, 0.5706], ["O", "2e", 0.2082, 0.25, 0.6126], ["O", "2e", 0.2805, 0.25, 0.1702], ["O", "2e", 0.5434, 0.25, 0.9904], ["O", "2e", 0.8181, 0.25, 0.4305], ["O", "4f", 0.2469, 0.5461, 0.8062], ["O", "4f", 0.244, 0.537, 0.3744]], "relaxed_in": "r²SCAN+U (U = 1 eV on Cr)", "starting_structure": "a calculated one from the Materials Project"}, "values": {"electron_mass_mₑ": 7.3, "electron_masses_by_direction_mₑ": {"along b": 2.5, "at 7° from [10−1]": "over 50", "at 29° from the normal to the bc plane": "over 50"}, "electron_density_of_states_mass_mₑ": 13, "effective_density_of_conduction_states_at_300_K_per_cm3": 1.2e+21, "distance_to_the_next_conduction_band_of_its_spin_eV": 0.0, "hole_mass_mₑ": 4.3, "hole_masses_by_direction_mₑ": {"along b": 2.2, "at 15° from c": 5.1, "at 15° from the normal to the bc plane": 30}, "hole_density_of_states_mass_mₑ": 6.4, "effective_density_of_valence_states_at_300_K_per_cm3": 4e+20, "distance_to_the_next_valence_band_of_its_spin_eV": 0.0}, "ground_state": {"method": "r²SCAN+U", "program": "dft", "energy_above_hull_meV_per_atom": 83, "magnetic_order": "antiferromagnetic"}, "notes_on_the_results": {"notes": ["Electrons: 2.47 mₑ along b, 210 at 7° from [10−1] and 340 at 29° from the normal to the bc plane, with a harmonic mean of 7.27. Their density-of-states mass, with all bands and valleys, is 12.9 mₑ. Two bands of one spin meet at the edge, to within 5 meV.", "The magnetic cell is twice as large as the crystal's primitive cell. That folds the bands, so the next band can be the same one, brought from another wavevector."], "on_the_method": {"known_error": "We have no test on magnets or on bands as narrow as its electrons' and holes', whose masses depend strongly on the functional and the U, and whose real carriers often hop as small polarons."}}, "run_times": {"this_property": ["r²SCAN+U single point with band energies, 8 runs (48 atoms, 70 k-points, spin-polarised): from 26 s (bands at 2 k-points) to 3.0 min (bands at 160 k-points) on 16 vCPUs, summing to 16 min.", "BoltzTraP2, band interpolation and Boltzmann transport (48 atoms, 22 bands, 312 irreducible k-points): 7 s on 4 vCPUs (Intel Xeon).", "Together these used 4.2 vCPU-hours."]}}